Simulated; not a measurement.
{"formula": "HfCu2Ga2", "space_group": "I4/mmm", "property": "Bader charges", "method": {"name": "r²SCAN, with Bader's analysis of the density", "program": "our DFT code", "known_error": "In our tests on over 100 crystals, our DFT code's and VASP's mean charges of an element differed by 0.01 e in the median, and by about 0.3 e at most, in perchlorates, where our DFT code's match a calculation with all the electrons."}, "notes": ["A Bader charge is not an oxidation state: in a salt it's usually smaller, and in an alloy it also counts how the atoms share the space.", "Our own script averages the atoms' charges, and gives any maximum of the density on a bond between two like atoms of a non-metal or metalloid to those atoms.", "Electrons between the atoms, as in an electride, count as an atom's unless the density has a maximum there.", "The values leave out spin–orbit coupling."], "structure": {"cell": {"a": 3.823, "c": 10.349}, "sites": [["Hf", "2a", 0, 0, 0], ["Cu", "4d", 0, 0.5, 0.25], ["Ga", "4e", 0, 0, 0.3867]], "relaxed_in": "r²SCAN", "starting_structure": "a calculated one from the Alexandria database"}, "values": {"mean_charges_e": {"Hf": 1.6, "Cu": -0.3, "Ga": -0.5}, "mean_basin_volumes_Å3": {"Hf": 15.5, "Cu": 13.8, "Ga": 16.3}}, "ground_state": {"method": "r²SCAN", "program": "our DFT code", "energy_above_hull_meV_per_atom": 82, "magnetic_order": "none"}, "run_times": {"this_property": ["Our DFT code, r²SCAN single point with Bader charges (5 atoms, 1,125 k-points): 21 s on 4 vCPUs (Intel Xeon)."]}}